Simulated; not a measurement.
{"formula": "Sr2CuO2I2", "space_group": "I4/mmm", "property": "electric field gradients and quadrupole couplings", "method": {"name": "r²SCAN+U+rVV10 (U = 3 eV on Cu)", "program": "dft", "known_error": "In our tests on 74 crystals, none a known magnet or with a U, 83 quadrupole couplings lay typically 10% from the measured ones, but small ones can be far off, and in four salts with nearly degenerate d orbitals Fe's Mössbauer splittings were mostly 1.6 to 3 times too large."}, "notes": ["The gradients are for atoms at rest. Vzz is the tensor's principal value of largest size. A coupling is the size of eQVzz/h, for the isotope's tabulated quadrupole moment Q (Stone, IAEA, INDC(NDS)-0833, 2021).", "Spin–orbit coupling is left out, which can move the gradients at and beside I. In our tests it moved some heavy elements' by next to nothing, and Bi's in Bi₂Se₃ by over half.", "The gradients are those of the magnetic state, whose order, uneven filling of the orbitals or slight distortion can give a site a gradient or an asymmetry that the structure's symmetry forbids. Where it makes a site's atoms differ, the largest is given. An NQR line leaves out the hyperfine field of that order, which would split it.", "The remaining notes are on the crystal's structure and ground state.", "In our tests on ten oxides and oxychlorides of divalent Cu, the gap in r²SCAN with a U missed measured ones by 0.4 eV on average, and was from 1.0 too narrow to 0.4 too wide.", "With spin–orbit coupling a gap in r²SCAN+U+rVV10 is usually too narrow, so it needn't be nearer the real one than the gap without.", "r²SCAN+U+rVV10 can choose the wrong magnetic order, or give one to a crystal that really has none."], "caution": "The crystal's structure or ground state is in some doubt; see the notes after the results.", "structure": {"cell": {"a": 4.03, "c": 19.755}, "sites": [["Sr", "4e", 0, 0, 0.417], ["Cu", "2a", 0, 0, 0], ["O", "4c", 0, 0.5, 0], ["I", "4e", 0, 0, 0.1702]], "relaxed_in": "r²SCAN+U+rVV10 (U = 3 eV on Cu)", "starting_structure": "a calculated one from the Materials Project"}, "values": {"sites": {"Sr": {"Vzz_1e21_V_per_m2": 0.63, "asymmetry": 0.0, "isotope": "87Sr", "quadrupole_coupling_size_MHz": 4.65, "highest_NQR_line_MHz": 0.775}, "Cu": {"Vzz_1e21_V_per_m2": -10.5, "asymmetry": 0.0, "Vzz_axis": "along c", "isotope": "63Cu", "quadrupole_coupling_size_MHz": 55.7, "highest_NQR_line_MHz": 27.8}, "O": {"Vzz_1e21_V_per_m2": 11.1, "asymmetry": 0.28, "isotope": "17O", "quadrupole_coupling_size_MHz": 6.87, "highest_NQR_line_MHz": 2.03}, "I": {"Vzz_1e21_V_per_m2": 6.94, "asymmetry": 0.0, "isotope": "127I", "quadrupole_coupling_size_MHz": 115, "highest_NQR_line_MHz": 34.6}}}, "ground_state": {"method": "r²SCAN+U+rVV10", "program": "dft", "energy_above_hull_meV_per_atom": 0, "magnetic_order": "antiferromagnetic"}, "notes_on_the_results": {"notes": ["By Löwdin's projections, Cu's d orbitals hold 9.35 electrons, and dxy + dx²−y² − (dxz + dyz)/2 − dz² is −0.55, with z along the axis of Vzz. These counts move charge from anions to cations, so they compare only between sites with like neighbours, and to about 0.03 electron. A positive imbalance makes Vzz more positive, but uneven p orbitals, which aren't counted, often outweigh it.", "The remaining notes are on the crystal's structure and ground state.", "The electrons with a U may settle in several states, and this is the lowest that a search found in this cell."]}, "run_times": {"this_property": ["r²SCAN+U+rVV10 single point with electric field gradients (14 atoms, 128 k-points, spin-polarised): 24 s on 16 vCPUs (AMD EPYC).", "r²SCAN+U+rVV10 single point (14 atoms, 128 k-points, spin-polarised): 44 s on 16 vCPUs (AMD EPYC).", "Together these used 18 vCPU-minutes."]}}